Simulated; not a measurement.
{"formula": "LiZrPdAl", "space_group": "F-43m", "property": "effective masses", "method": {"name": "r²SCAN without spin–orbit coupling or phonons, as the bare bands' conductivity masses, averaged over each edge's carriers at 300 K", "program": "The DFT code and BoltzTraP2 26.3.1", "known_error": "In our tests against HSE06 with spin–orbit coupling, r²SCAN's mean masses were 8% off for the electrons of 12 semiconductors and 13% off for the holes of nine, which were mostly too light."}, "notes": ["The distance to the next band is the least at one k-point, among the states within 0.1 eV of the edge.", "Coordinates of k are in the reciprocal axes of the conventional cell.", "The remaining notes are on the crystal's structure and ground state.", "In an intermetallic compound, boride, carbide or silicide of a transition metal, the gap in r²SCAN can be too wide as well as too narrow."], "structure": {"cell": {"a": 6.339}, "sites": [["Li", "4a", 0, 0, 0], ["Zr", "4c", 0.25, 0.25, 0.25], ["Pd", "4b", 0.5, 0.5, 0.5], ["Al", "4d", 0.75, 0.75, 0.75]], "relaxed_in": "r²SCAN", "starting_structure": "a calculated one from the Open Quantum Materials Database"}, "values": {"electron_mass_mₑ": 1.0, "electron_density_of_states_mass_mₑ": 2.8, "effective_density_of_conduction_states_at_300_K_per_cm3": 1.2e+20, "conduction_bottom_at": "X", "distance_to_the_next_conduction_band_eV": 0.79, "hole_mass_mₑ": 0.88, "hole_density_of_states_mass_mₑ": 4.7, "effective_density_of_valence_states_at_300_K_per_cm3": 2.6e+20, "valence_top_at": "near k = (0.37, 0.37, 0)", "distance_to_the_next_valence_band_eV": 0.37}, "ground_state": {"method": "r²SCAN", "program": "dft", "energy_above_hull_meV_per_atom": 0, "magnetic_order": "none"}, "run_times": {"this_property": ["r²SCAN single point with band energies, 7 runs (4 atoms, 7×7×7 k-mesh): from 3 s (bands at 35 k-points) to 6 s (bands at 320 k-points) on 4 vCPUs (AMD EPYC), summing to 33 s.", "BoltzTraP2, band interpolation and Boltzmann transport (4 atoms, 4 bands, 477 irreducible k-points): 27 s on 4 vCPUs (Intel Xeon).", "Together these used 4.0 vCPU-minutes."]}}